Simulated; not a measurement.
{"formula": "HfF4", "space_group": "I4_1/amd", "property": "spin–orbit splittings at the band edges", "method": {"name": "r²SCAN with spin–orbit coupling", "program": "dft", "known_error": "In our tests on 11 semiconductors with no atom heavier than tellurium, r²SCAN's split-off energies were typically 5% under the measured ones (in Carrier and Wei, arXiv:cond-mat/0403409), while its gaps are usually too narrow, and its spin splittings have had only one test against measurement (Sakano et al., arXiv:1205.3005)."}, "notes": ["The bands, and so the gap, were made self-consistent with spin–orbit coupling, with no atom moved.", "The crystal has an inversion, which with time reversal keeps every level twofold, so no band's spins are split.", "Coordinates of k are in the reciprocal axes of the conventional cell.", "The remaining notes are on the crystal's structure and ground state.", "The gap of a halide in r²SCAN is typically 25 to 35% too narrow, by our tests."], "structure": {"origin_choice": 2, "cell": {"a": 6.492, "c": 5.646}, "sites": [["Hf", "4a", 0, 0.75, 0.125], ["F", "16h", 0, 0.0607, 0.1916]], "relaxed_in": "r²SCAN", "starting_structure": "a calculated one from the Open Quantum Materials Database"}, "values": {"r²SCAN_gap_without_the_coupling_eV": 7.44, "r²SCAN_gap_with_the_coupling_eV": 7.43, "valence_top_at": "Γ", "conduction_bottom_at": "near k = (0.12, 0.12, 0)", "valence_spin_splitting_meV": 0, "valence_spin_splitting_coefficient_α_eV_Å": 0, "conduction_spin_splitting_meV": 0, "conduction_spin_splitting_coefficient_α_eV_Å": 0}, "ground_state": {"method": "r²SCAN", "program": "dft", "energy_above_hull_meV_per_atom": 49, "magnetic_order": "none"}, "notes_on_the_results": {"notes": ["Without the coupling, the valence edge at Γ has three levels within 243 meV. With it, the second pair of levels there lies 223 meV lower than the first, and the third 279 meV lower. The closest fit to one threefold level has a split-off energy of 78 meV. That doesn't count as a value, since unrelated levels can fit an energy so far under their spread by chance.", "Without the coupling, the conduction edge isn't a threefold level that lies clear of the other bands, so it gets no split-off energy.", "The remaining notes are on the crystal's structure and ground state.", "The crystal's relaxation began in space group I-42d with 10 atoms in the primitive cell, and ended within 0.03 Å of the higher symmetry of space group I4_1/amd.", "The crystal lies 49 meV per atom above another structure of this formula, one built by analogy with a form of ZrF₄, in space group P4_2/m.", "Another structure of this formula, a measured one (COD 1539700) in space group C2/c, lies 43 meV per atom below the crystal."]}, "run_times": {"this_property": ["r²SCAN+SOC single point with band energies (10 atoms, 72 k-points, with a search for the band edges over many further k-points): 10 s on 16 vCPUs (AMD EPYC)."]}}